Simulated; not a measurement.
{"formula": "Ca14Zn4Al12O35", "space_group": "F23", "property": "band gap under pressure", "method": {"name": "r²SCAN, from cells of slightly less and more volume with the shape and atoms relaxed, at 0 K", "program": "dft", "known_error": "In our tests of r²SCAN on nine mostly stiff crystals without moments, the gap's dE/d ln V was on average 1.0 eV from the measured one and its dE/dP 7 meV per GPa, though a soft crystal's error per GPa can be many times that."}, "notes": ["The remaining notes are on the crystal's structure and ground state.", "The gap of an oxide of Zn, Cd, In or tetravalent Sn in r²SCAN is often half the real one."], "caution": "Some of these results are doubtful; see the notes after them.", "structure": {"cell": {"a": 14.854}, "sites": [["Ca", "16e", 0.1139, 0.1139, 0.1139], ["Ca", "16e", 0.887, 0.887, 0.887], ["Ca", "24f", 0.2824, 0, 0], ["Zn", "16e", 0.3278, 0.3278, 0.3278], ["Al", "4a", 0, 0, 0], ["Al", "4b", 0.5, 0.5, 0.5], ["Al", "16e", 0.6382, 0.6382, 0.6382], ["Al", "24g", 0.5064, 0.25, 0.25], ["O", "4c", 0.25, 0.25, 0.25], ["O", "16e", 0.5684, 0.5684, 0.5684], ["O", "24f", 0.1298, 0, 0], ["O", "48h", 0.0562, 0.1492, 0.2527], ["O", "48h", 0.0768, 0.2395, 0.6516]], "relaxed_in": "r²SCAN", "starting_structure": "a calculated one from the Materials Project"}, "values": {"gap_slope_with_pressure_meV_per_GPa": -7.6, "gap_slope_with_log_volume_eV": 0.91, "least_direct_gap_slope_with_log_volume_eV": 0.84, "hydrostatic_bulk_modulus_GPa": 120}, "ground_state": {"method": "r²SCAN", "program": "dft", "energy_above_hull_meV_per_atom": 64, "band_gap_eV": 0.29, "magnetic_order": "none"}, "notes_on_the_results": {"notes": ["With 1% less and more volume (steps of 0.01 in ln V), and the shape and atoms relaxed, the pressure changes by +1.23 and −1.17 GPa, which is a bulk modulus of 120 GPa.", "The r²SCAN gap changes by −10 meV when squeezed and by +8 meV when stretched, so dE/d ln V is 0.91 eV and dE/dP is −7.6 meV per GPa.", "The least direct gap changes by −9 meV when squeezed and by +8 meV when stretched, so its dE/d ln V is 0.84 eV and its dE/dP is −7.0 meV per GPa.", "A slope of under 1 eV in the volume is within the method's error, so even its sign is unsure."]}, "run_times": {"this_property": ["r²SCAN relaxation in a fixed cell, 3 runs (65 atoms, 4×4×4 k-mesh): from 23 s (2 steps) to 2.2 min (4 steps) on 16 vCPUs, summing to 3.2 min.", "r²SCAN single point with band energies, 3 runs (65 atoms, 3×3×3 k-mesh, bands at 21 k-points): 23 to 50 s each on 16 vCPUs, summing to 2.0 min.", "Together these used 84 vCPU-minutes."]}}